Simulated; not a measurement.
{"step": "Ir(EtCp)(cod)* → Ir(cyclo[CCH2CH2CHCHCH2CH2CH])(EtCp)* + H*", "covered_by": "H*, 10 in the cell, or 5.5 a nm²", "abbreviations": {"EtCp": "ethylcyclopentadienyl, C7H9", "cod": "1,5-cyclooctadiene, C8H12"}, "face": "Ir(211)", "about": "Part of a network of reactions for the thermal atomic layer deposition of Ir on itself. The slab was cut from the crystal at rev-vdW-DF2's lattice (a = 3.859 Å), and is 8.5 Å thick, with its lowest 50% of atoms held. It has (111) terraces three atoms wide, between (100) steps. In rev-vdW-DF2's tests of this slab with Cl, CO and an adatom, a finer k-mesh than the energies' moved an energy of adsorption by up to 0.008 eV (0.4%), a wider cell (where the site was the same) by 0.009 eV (0.5%), and more held layers by 0.02 eV (1.2%), where the percentages are of those energies' mean size.", "method": "Plane-wave PAW DFT in our DFT code. rev-vdW-DF2 made the structures and vibrations, from starts that learned potentials proposed, and r²SCAN+rVV10, optB88-vdW and RPBE are single points on those structures. optB88-vdW is close kin to rev-vdW-DF2, so their agreement shows little. RPBE has no dispersion, so it binds large fragments too weakly, to the slab and to each other. A star marks what is adsorbed. Energies are electronic, with no zero-point energy unless they say so. PET-MAD ran with D3 dispersion. The slab is Ir120, with its lowest 60 atoms held, in a cell of 1.82 nm² by 27.5 Å, with a dipole correction. Its k-mesh is 2×2 shifted for structures and 2×2 shifted for energies, which are extrapolated from a Gaussian smearing of 0.2 eV. Each energy had a search for lower electronic states. rev-vdW-DF2's also tested for a magnet, and the other methods have spin only where it found one. In a bond or a structure the slab's atoms are marked (s) and the layer's (l), and z is from the slab's highest atom under the layer alone. Atoms count as bonded within 1.22 times the sum of their covalent radii plus 0.1 Å, and hollows of different stacking aren't told apart. Wavenumbers are with the slab held still, so by the reduced mass the stretch of a bond to one of its atoms is too low, by up to about half where that atom is much the lighter. The layer is held still too, so the stretch of a heavy atom's bond to one of its light atoms can be several times too low. The layer's copies are spectators, and whatever the equation names is added to them. Every structure has that same count, which stay whole on the slab but are arranged anew, and its energy is taken against the layer alone, as its own search arranged it, which needn't be the lowest way. What is added can squeeze the spectators into the rest of a small cell, which can cost more than on a wide face at this coverage. Only a metal atom that is added, bare or in a complex, may bond to spectators, and not if one of its ligands is their like. Any other bond to one counts as another species, and so as another step. Whether such a layer would form, or last at a process's temperature, isn't tested here. Each reactant and product is at its lowest found, in a cell of its own with the whole layer. But Ir(EtCp)(cod)* was sought by landing the free molecule, so a lower form may lie behind a barrier. A path may pass through such a form, and the values still count from the given one.", "the_layer_alone_in_rev-vdW-DF2": {"copies_by_their_bonds": {"H to 2 Ir": 10}}, "search": "The learned potential PET-MAD began 18 scans and 40 guesses with the bonds half made, tried tops in 64 further arrangements of the spectators, and refined the lowest. A further search put DFT's top on the clean face among the spectators. Another search began from a low pose of Ir(EtCp)(cod)* that DFT had relaxed. DFT tried only the lowest few paths, and a lower one may exist. Moves between sites, of the spectators too, are taken to be faster than the step.", "known_errors": ["Against 15 barriers of small molecules on Ru, Rh, Ir and NiAl, derived from measurements (three are those of functionals that match molecular beams, one of them RPBE), the mean absolute error was 0.41 eV (46% of the mean size) in rev-vdW-DF2, 0.50 (55%) in r²SCAN+rVV10, 0.35 (39%) in optB88-vdW and 0.16 (18%) in RPBE. On average rev-vdW-DF2 put the 7 from the gas 0.56 eV (77%) too low, the 5 splittings on the surface 0.29 eV (31%) too low and the 3 recombinations 0.28 eV (22%) too high. In rev-vdW-DF2, 29 differences between them of over 0.2 eV (0.87 on average) were 58% off, and 86% had the right sign. So rev-vdW-DF2 missed our pass mark (0.2 eV and 25%, with differences under 50% off and 85% right in sign). RPBE met it. Trends between faces are barely tested. No measured case had a halogen, a precursor or a large ligand, or was on Mo or a silicide.", "In all 26 whole reactions that were checked against tabulated enthalpies (of metal halides, carbonyls and RuO₄), all four methods put the way from the gaseous precursor to the film too far uphill, by a mean 1.6 to 1.9 eV a molecule (47% to 57% of the mean size). Their spread doesn't show this error, and how it's shared among the steps is unknown.", "That check is of clean faces. Among spectators only two values were checked, water's binding among O on Ru and CO's barrier to burning among O on Rh (with 0.44 of a layer, against the measured 0.5), and the mean absolute error was 0.18 eV (20% of the mean size) in rev-vdW-DF2, 0.33 (37%) in r²SCAN+rVV10, 0.18 (21%) in optB88-vdW and 0.27 (30%) in RPBE. These are too few for a pass.", "A lower arrangement may exist. A fragment that is no step's reactant has seldom had such a start.", "Of 161 random states and tops on covered faces, a search twice as long from another seed found one lower by over 0.1 eV for 29 (18%), by 1.12 eV at most, and only a higher one for 25. It found one for 1 of the 2 that had none.", "In 14 random cases with no spin in the narrower cells, VASP's r²SCAN+rVV10 gave the saddles' heights over their two ends within 0.008 eV of this program's on average (1.0% of their mean size), and 0.04 eV at worst."], "outcome": "The top is a saddle that was converged on DFT's forces, with a negative curvature along its mode. DFT relaxations from its two sides gave the structures before and after it. Those could stop at 0.05 eV/Å, so either may be a shelf and no true minimum.", "top_above_the_reactants_eV": {"covered": {"rev-vdW-DF2": 0.67, "r²SCAN+rVV10": 0.65, "optB88-vdW": 0.74}, "clean": {"rev-vdW-DF2": 0.26, "r²SCAN+rVV10": 0.27, "optB88-vdW": 0.3, "RPBE": -0.08}}, "top_above_the_free_molecule_eV": {"covered": {"rev-vdW-DF2": -2.29, "r²SCAN+rVV10": -3.06, "optB88-vdW": -2.0, "RPBE": 1.56, "range": "4.62 eV, 207% of their mean size (1.06 eV without RPBE)", "signs": "differ, but only by RPBE's"}, "clean": {"rev-vdW-DF2": -4.09, "r²SCAN+rVV10": -4.87, "optB88-vdW": -3.86, "RPBE": -0.7}}, "rise_of_the_top_from_the_clean_face_eV": {"rev-vdW-DF2": 1.8, "r²SCAN+rVV10": 1.81, "optB88-vdW": 1.86, "RPBE": 2.26, "range": "0.46 eV, 24% of their mean size (0.06 eV without RPBE)", "signs": "agree"}, "rates": {"about": "By transition-state theory, at kT/h over the highest in free energy of the top and the two sides, with no tunnelling, diffusion or count of equivalent paths. Where two fragments meet, a constant is per site, and is to be multiplied by both coverages. The adsorbate's atoms vibrate harmonically on a rigid slab, with imaginary modes and those under 50 cm⁻¹ raised to that, which understates the entropy of what is loosely bound. They leave out the layer's own vibrations and the entropy of its arrangements. The products apart have no energy here, so no rise to them is counted.", "°C": [200, 300, 400], "forward": {"rev-vdW-DF2_zero_point_change_to_the_top_eV": -0.1, "rev-vdW-DF2_prefactor_over_the_top_at_300_°C_per_s": "1.0e+13", "log10_rate_constant_per_s": {"rev-vdW-DF2": [6.9, 8.0, 8.8], "r²SCAN+rVV10": [7.1, 8.2, 8.9], "optB88-vdW": [6.1, 7.4, 8.3], "RPBE": [6.7, 7.9, 8.7], "range": [1.0, 0.8, 0.6], "range_without_RPBE": [1.0, 0.8, 0.6]}}, "from_the_gas": {"about": "Of an ideal gas that is trapped at every collision, and then either leaves or takes this step, on 15 sites a nm². It assumes a free way to where the path begins, which may be a ready hole in the layer, so the real chance may be orders of magnitude lower.", "collisions_per_site_and_s_at_10_Pa": [4100.0, 3700.0, 3400.0], "log10_chance_per_collision_if_the_way_in_is_free": {"rev-vdW-DF2": [0.0, 0.0, 0.0], "r²SCAN+rVV10": [0.0, 0.0, 0.0], "optB88-vdW": [0.0, 0.0, 0.0], "RPBE": [-22.8, -20.0, -18.1], "range": [22.8, 20.0, 18.1], "range_without_RPBE": [0.0, 0.0, 0.0]}}}, "in_rev-vdW-DF2": {"apart": {"Ir(EtCp)(cod)*": "Ir to 5 Ir; C to 1 Ir (×5)", "H*": "H to 2 Ir"}, "along_the_path": {"before": {"eV_against_the_top_on_the_structures_mesh": -0.39, "parting_C30–H31_Å": 1.11, "bonded": "Ir to 5 Ir; C to 1 Ir (×5)"}, "top": {"eV_against_the_top_on_the_structures_mesh": 0.0, "parting_C30–H31_Å": 1.43, "bonded": "Ir to 5 Ir; C to 1 Ir (×5); H to 1 Ir"}, "after": {"eV_against_the_top_on_the_structures_mesh": -0.37, "parting_C30–H31_Å": 2.63, "bonded": "Ir to 5 Ir; C to 1 Ir (×5); H to 2 Ir"}}, "at_the_top": {"bonds_to_the_slab_Å": {"Ir1–Ir(s)": [2.78, 2.79, 2.8, 2.84, 2.85], "C9–Ir(s)": [2.08], "C10–Ir(s)": [2.2], "C12–Ir(s)": [2.14], "C16–Ir(s)": [2.21], "C30–Ir(s)": [2.09], "H31–Ir(s)": [1.68]}, "own_bonds_Å": {"C2–C6": 1.53, "C6–C9": 1.54, "C9–C10": 1.5, "C10–C12": 1.5, "Ir1–C14": 2.16, "C12–C14": 1.53, "C9–C16": 1.5, "C14–C16": 1.52, "Ir1–C18": 2.25, "Ir1–C20": 2.21, "C18–C20": 1.41, "C20–C22": 1.53, "C22–C25": 1.54, "Ir1–C28": 2.24, "C25–C28": 1.51, "Ir1–C30": 2.26, "C28–C30": 1.43, "C30–C32": 1.51, "C18–C35": 1.5, "C32–C35": 1.53}, "bader_charge_e": -0.02, "bader_charges_e": {"Ir1": 0.34, "C2": 0.02, "C6": 0.05, "C9": -0.1, "C10": -0.09, "C12": -0.09, "C14": -0.07, "C16": -0.11, "C18": -0.1, "C20": -0.08, "C22": 0.04, "C25": 0.05, "C28": -0.07, "C30": -0.18, "C32": 0.04, "C35": 0.04}, "work_function_eV": {"the_layer_alone": 5.71, "with_it": 4.32}, "wavenumbers_cm-1": "598i 65 85 87 104 114 120 133 137 150 182 190 198 232 264 270 271 289 297 323 339 358 397 417 434 468 505 564 573 576 635 649 669 675 691 721 775 790 801 804 807 857 860 867 885 904 922 935 937 962 969 976 979 1001 1014 1024 1043 1046 1047 1071 1080 1086 1142 1146 1165 1178 1186 1195 1210 1217 1241 1248 1258 1276 1282 1296 1307 1313 1327 1342 1353 1389 1401 1416 1421 1433 1437 1444 1449 1457 1874 2880 2882 2893 2897 2906 2912 2919 2930 2931 2940 2945 2953 2954 2963 2984 2988 3000 3002 3031 3052", "to_the_nearest_spectators_Å": ["H4–H(l) 2.16", "H19–H(l) 2.64", "H13–H(l) 2.77"], "structure_Å": "Ir1 0.00 0.00 1.04; C2 0.81 -6.18 2.98; H3 0.56 -6.82 3.84; H4 0.87 -6.82 2.09; H5 1.82 -5.76 3.16; C6 -0.23 -5.08 2.81; H7 -0.16 -4.39 3.67; H8 -1.25 -5.50 2.85; C9 -0.10 -4.21 1.54; C10 1.25 -4.07 0.91; H11 1.94 -4.90 1.14; C12 1.80 -2.70 1.19; H13 2.68 -2.71 1.86; C14 0.65 -1.91 1.80; H15 0.89 -1.73 2.86; C16 -0.58 -2.79 1.71; H17 -1.28 -2.72 2.55; C18 0.87 1.85 1.99; H19 1.70 2.23 1.38; C20 1.19 0.71 2.76; H21 2.20 0.31 2.62; C22 0.56 0.46 4.13; H23 0.46 1.44 4.64; H24 1.27 -0.12 4.75; C25 -0.80 -0.26 4.08; H26 -0.66 -1.32 4.34; H27 -1.49 0.14 4.85; C28 -1.45 -0.20 2.73; H29 -2.15 -1.02 2.53; C30 -1.75 1.01 2.04; H31 -3.12 0.90 1.62; C32 -1.51 2.33 2.74; H33 -2.30 3.05 2.47; H34 -1.57 2.18 3.83; C35 -0.15 2.90 2.33; H36 -0.28 3.54 1.44; H37 0.27 3.56 3.12; Ir(s) -0.18 1.30 -1.43; Ir(s) 0.35 -1.38 -1.42; Ir(s) 2.22 0.36 -0.71; Ir(s) -1.77 -1.92 0.06; Ir(s) -2.46 0.87 0.08; Ir(s) -1.39 -4.61 -0.04; Ir(s) 0.91 -4.11 -1.27; Ir(s) 2.75 -2.29 -0.68; H(l) -0.06 -8.45 1.02; H(l) 3.99 3.52 1.17; H(l) 5.21 -1.83 1.15"}}, "notes": ["Where a top lies below the reactants or the products, the barrier is only the rise to the higher of those.", "In RPBE the reactant lies above the free molecule at this structure, so barriers and rates from that state mean little there."], "doubts": ["The barrier to getting through the layer from the gas has no estimate here, and may be what limits this step.", "Some of these results are doubtful; see the notes after them."], "notes_on_the_results": {"doubts": ["Ir(EtCp)(cod)* has a ring that lies on the surface, and holds its Ir by only one carbon, so it's well on the way to splitting.", "Ir(EtCp)(cod)* on the clean face has a ring that lies on the slab, and holds its Ir by only one carbon, so it's well on the way to splitting."]}, "run_times": ["a search for a fragment's layers with the learned potential PET-MAD (163 atoms): 3,599 s on 16 vCPUs (AMD EPYC).", "anneals by molecular dynamics, and relaxations with a learned potential, and not DFT (130 atoms): 64 s on one shared H100.", "relaxations with a learned potential, and not DFT (130 atoms): 1 s on one shared H100.", "rev-vdW-DF2 relaxation of a slab in our DFT code, 4 runs (130 atoms): 131 to 173 s each on 16 vCPUs (AMD EPYC).", "rev-vdW-DF2 single point on a slab in our DFT code, with a search for lower electronic states, 4 runs (130 to 167 atoms): 123 to 747 s each on 16 vCPUs (AMD EPYC, Intel Xeon).", "a search for a fragment's poses with the learned potential PET-MAD (157 atoms): 911 s on 16 vCPUs (AMD EPYC).", "a search for a step's saddles with the learned potential PET-MAD, 4 runs (157 to 167 atoms): 635 to 3,404 s each on 16 vCPUs (AMD EPYC, Intel Xeon).", "a search for a fragment's poses among spectators with the learned potential PET-MAD (167 atoms): 764 s on 16 vCPUs (AMD EPYC).", "rev-vdW-DF2 search for a saddle and its ends in our DFT code, with the learned potential PET-MAD choosing the steps, 2 runs (167 atoms): 3,667 to 9,295 s each on 16 vCPUs (Intel Xeon).", "r²SCAN+rVV10 single point on a slab in our DFT code, with a search for lower electronic states, 2 runs (130 to 167 atoms): 235 to 319 s each on 16 vCPUs (AMD EPYC).", "optB88-vdW single point on a slab in our DFT code, with a search for lower electronic states, 2 runs (130 to 167 atoms): 80 to 115 s each on 16 vCPUs (AMD EPYC).", "RPBE single point on a slab in our DFT code, with a search for lower electronic states, 2 runs (130 to 167 atoms): 65 to 100 s each on 16 vCPUs (AMD EPYC).", "rev-vdW-DF2 force constants of an adsorbate by finite differences in our DFT code, 7 runs (167 atoms): 1,266 to 1,715 s each on 16 vCPUs (AMD EPYC)."]}